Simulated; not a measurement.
{"formula": "AgCoPtO4", "space_group": "Imma", "property": "Bader charges", "method": {"name": "r²SCAN+U (U = 2.3 eV on Co), with Bader's analysis of the density", "program": "our DFT code", "known_error": "In our tests on over 100 crystals, our DFT code's and VASP's mean charges of an element differed by 0.01 e in the median, and by about 0.3 e at most, in perchlorates, where our DFT code's match a calculation with all the electrons."}, "notes": ["Sites are numbered by element in the order of the structure's list, and are given only where an element's atoms differ by 0.05 e or more.", "A Bader charge is not an oxidation state: in a salt it's usually smaller, and in an alloy it also counts how the atoms share the space.", "Our own script averages the atoms' charges, and gives any maximum of the density on a bond between two like atoms of a non-metal or metalloid to those atoms.", "The values leave out spin–orbit coupling.", "The remaining notes are on the crystal's structure and ground state.", "r²SCAN+U puts Cu's and Ag's filled d levels too high, so such a compound's gap is typically 0.8 to 1.5 eV too narrow, and can close."], "structure": {"cell": {"a": 5.795, "b": 6.385, "c": 8.645}, "sites": [["Ag", "4e", 0, 0.25, 0.6561], ["Co", "4c", 0.25, 0.25, 0.25], ["Pt", "4a", 0, 0, 0], ["O", "8h", 0, 0.0546, 0.2328], ["O", "8i", 0.2186, 0.25, 0.0265]], "relaxed_in": "r²SCAN+U (U = 2.3 eV on Co)", "starting_structure": "a calculated one from the Alexandria database"}, "values": {"mean_charges_e": {"Ag": 0.72, "Co": 1.5, "Pt": 1.51, "O": -0.93}, "charges_of_unlike_sites_e": {"O1": -0.96, "O2": -0.9}, "mean_basin_volumes_Å3": {"Ag": 18.0, "Co": 7.5, "Pt": 13.5, "O": 10.2}}, "ground_state": {"method": "r²SCAN+U", "program": "our DFT code", "energy_above_hull_meV_per_atom": 57, "magnetic_order": "none"}, "run_times": {"this_property": ["Our DFT code, r²SCAN+U single point with Bader charges (14 atoms, 288 k-points): 37 s on 4 vCPUs (AMD EPYC)."]}}